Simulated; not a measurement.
{"formula": "Cd2Sn2AsP3", "space_group": "C2", "property": "Seebeck coefficient against doping and temperature", "of": {"carriers": "holes"}, "method": {"name": "Boltzmann equation at a constant relaxation time, on HSE06's bands with spin–orbit coupling, as our own script fitted them to its levels and r²SCAN's", "program": "The DFT code and BoltzTraP2 26.3.1", "known_error": "In our tests on 16 doped crystals with gaps under 1 eV in r²SCAN, it missed 66 measured coefficients by 20 μV/K in the median, and nine in ten by under 70."}, "notes": ["BoltzTraP2 interpolated the bands from 378 k-points that symmetry leaves distinct, and misses further points near the edges by about 2 meV.", "Each mass is that of one parabolic band with as many holes and the same conductivity or Seebeck coefficient.", "The values without an axis are for grains of all orientations side by side. In so low a symmetry the axes are the conductivity's principal ones, which are found anew at each doping and temperature.", "While one sign of carrier conducts, the coefficient depends on how the relaxation time changes with energy, and not on its length. The second set of values has scattering in proportion to the density of states, which in doped crystals missed measurements by more, nearly always falling short, and sometimes had the wrong sign.", "Doping only moves the Fermi level in the static crystal's bands, which is crude at 10²¹ per cm³. Phonon drag and polarons are left out, and whether the crystal can be so doped or so heated isn't calculated."], "caution": "Some of these results are doubtful; see the notes after them.", "values": {"net_doping_per_cm3": [1e+18, 1e+19, 1e+20, 1e+21], "seebeck_coefficient_microvolt_per_K": {"300 K": [420, 246, 120, 45], "600 K": [576, 382, 209, 85], "900 K": [649, 459, 271, 118]}, "seebeck_coefficient_with_scattering_by_density_of_states_microvolt_per_K": {"300 K": [284, 119, 52, 22], "600 K": [438, 249, 109, 41], "900 K": [358, 333, 165, 59]}, "seebeck_coefficient_by_axis_microvolt_per_K": {"best conducting": {"300 K": [391, 225, 120, 45], "600 K": [567, 374, 208, 84], "900 K": [645, 455, 269, 117]}, "second": {"300 K": [443, 261, 118, 45], "600 K": [580, 385, 208, 85], "900 K": [649, 458, 270, 117]}, "third": {"300 K": [442, 261, 122, 45], "600 K": [584, 389, 213, 86], "900 K": [653, 463, 275, 119]}}, "conductivity_over_relaxation_time_1e18_per_ohm_m_s": {"300 K": [0.068, 0.64, 5.6, 48], "600 K": [0.057, 0.56, 5.3, 47], "900 K": [0.052, 0.52, 5.1, 46]}, "conductivity_over_relaxation_time_by_axis_1e18_per_ohm_m_s": {"best conducting": {"300 K": [0.089, 0.76, 6.0, 52], "600 K": [0.063, 0.62, 5.8, 51], "900 K": [0.057, 0.56, 5.5, 49]}, "second": {"300 K": [0.062, 0.61, 5.7, 48], "600 K": [0.056, 0.56, 5.4, 47], "900 K": [0.052, 0.52, 5.0, 45]}, "third": {"300 K": [0.055, 0.54, 5.1, 46], "600 K": [0.051, 0.51, 4.9, 45], "900 K": [0.048, 0.48, 4.7, 43]}}, "undoped_seebeck_coefficient_microvolt_per_K": {"600 K": -574, "900 K": -363}, "undoped_seebeck_coefficient_with_scattering_by_density_of_states_microvolt_per_K": {"600 K": -830, "900 K": -545}, "undoped_seebeck_coefficient_by_axis_microvolt_per_K": {"best conducting": {"600 K": -559, "900 K": -358}, "second": {"600 K": -576, "900 K": -364}, "third": {"600 K": -590, "900 K": -369}}, "undoped_conductivity_over_relaxation_time_1e18_per_ohm_m_s": {"600 K": 0.00018, "900 K": 0.0093}, "undoped_conductivity_over_relaxation_time_by_axis_1e18_per_ohm_m_s": {"best conducting": {"600 K": 0.0002, "900 K": 0.0097}, "second": {"600 K": 0.00018, "900 K": 0.0092}, "third": {"600 K": 0.00018, "900 K": 0.0089}}, "undoped_carriers_of_each_sign_per_cm3": {"600 K": 520000000000000.0, "900 K": 2.9e+16}, "fermi_level_below_the_valence_band_top_eV": {"300 K": [-0.05, 0.02, 0.12, 0.33], "600 K": [-0.18, -0.06, 0.08, 0.32], "900 K": [-0.35, -0.17, 0.02, 0.3]}, "conductivity_mass_in_electron_masses": {"300 K": [0.41, 0.44, 0.5, 0.58], "600 K": [0.5, 0.5, 0.53, 0.6], "900 K": [0.54, 0.54, 0.56, 0.62]}, "seebeck_mass_in_electron_masses": {"300 K": [0.57, 0.66, 0.97, 1.5], "600 K": [0.95, 0.97, 1.1, 1.5], "900 K": [1.2, 1.2, 1.2, 1.5]}, "highest_power_factor_over_relaxation_time_1e10_W_per_m_K2_s": {"300 K": 10, "600 K": 35, "900 K": 63}, "doping_at_that_power_factor_per_cm3": {"300 K": 7e+20, "600 K": 7e+20, "900 K": 9e+20}, "seebeck_coefficient_at_that_power_factor_microvolt_per_K": {"300 K": 57, "600 K": 99, "900 K": 126}, "with_a_coefficient_of_at_least_100_microvolt_per_K": {"highest_power_factor_over_relaxation_time_1e10_W_per_m_K2_s": {"300 K": 8.6, "600 K": 35}, "doping_at_that_power_factor_per_cm3": {"300 K": 2e+20, "600 K": 7e+20}, "seebeck_coefficient_at_that_power_factor_microvolt_per_K": {"300 K": 102, "600 K": 101}}, "gap_of_these_bands_eV": 0.99}, "structure": {"cell": {"a": 13.079, "b": 5.939, "c": 5.977, "beta": 116.97}, "sites": [["Cd", "4c", 0.1297, 0, 0.8697], ["Sn", "4c", 0.1256, 0.511, 0.3785], ["As", "2a", 0, 0.2561, 0], ["P", "2b", 0, 0.751, 0.5], ["P", "4c", 0.2505, 0.2596, 0.7409]], "relaxed_in": "r²SCAN+rVV10", "starting_structure": "a calculated one from the Open Quantum Materials Database"}, "ground_state": {"method": "r²SCAN+rVV10", "program": "dft", "energy_above_hull_meV_per_atom": 2, "magnetic_order": "none"}, "notes_on_the_results": {"notes": ["The bands are r²SCAN's, corrected by a fit to HSE06's own levels at 52 k-points. Near the edges the fit misses a point that is left out of it by about 3 meV, on average.", "The bands have a gap of 0.99 eV, against a gap of 0.61 eV in r²SCAN with spin–orbit coupling. HSE06 was made self-consistent on a thin k-mesh, which can widen a narrow gap by about 0.05 eV.", "Within 0.3 eV of their top, the valence bands have maxima at Γ (one valley), at Γ (one valley, 0.09 eV lower) and at Γ (one valley, 0.23 eV lower).", "The undoped values hang on the gap, and the coefficient above all on the assumption that electrons and holes have the same relaxation time. At 600 and 900 K they hold only for a perfect crystal, since a real one's defects can outnumber so few carriers. At 600 K the coefficient can be tens of μV/K off, since the sums count no state over 18 kT from the Fermi level. At 300 K the gap is too wide for the sums to give them.", "The highest power factor is sought among the dopings of 10¹⁷ to 10²¹ per cm³ that give the coefficient the carriers' own sign, and leave the Fermi level within 0.5 eV of the gap. At 300 and 600 K its coefficient is under 100 μV/K in size, so the carriers' own conduction of heat would leave a poor thermoelectric.", "The remaining notes are on the crystal's structure and ground state.", "At its size, the gap in r²SCAN+rVV10 is typically 20 to 40% too narrow, by our tests, and can be under half the real one."]}, "run_times": {"this_property": ["r²SCAN single point, 2 runs (8 atoms): 12 s (48 k-points) and 27 s (200 k-points) on 4 vCPUs.", "r²SCAN single point with band energies, 2 runs (8 atoms, 128 k-points): 17 s (bands at 5 k-points) and 34 s (bands at 194 k-points) on 4 vCPUs (Intel Xeon 6975P-C).", "r²SCAN+SOC single point with band energies, 9 runs (8 atoms, 96 k-points): from 13 s (bands at 40 k-points) to 29 s (bands at 58 k-points) on 16 vCPUs, summing to 3.0 min.", "Gaussian-process model of a hybrid's correction to the bands, 3 runs: 2 s each on 4 vCPUs (Intel Xeon), summing to 6 s.", "HSE06+SOC single point with band energies, 2 runs (8 atoms, 16 k-points, light settings): 2.3 min (bands at 20 k-points) and 4.1 min (bands at 25 k-points) on 16 vCPUs (AMD EPYC).", "BoltzTraP2, band interpolation and Boltzmann transport (8 atoms, 10 bands, 378 irreducible k-points): 18 s on 4 vCPUs (Intel Xeon).", "BoltzTraP2, band interpolation and search for valleys (8 atoms, 10 bands, 378 irreducible k-points): 17 s on 4 vCPUs (Intel Xeon).", "Together these used 2.7 vCPU-hours."]}}